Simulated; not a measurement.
{"formula": "CaPdCd2", "space_group": "Pnma", "property": "orbital make-up of the electronic states", "method": {"name": "r²SCAN, with Löwdin's projections of the states", "program": "our DFT code", "known_error": "In our tests on 61 crystals, our DFT code and VASP agreed within 0.05 eV on a centre and 1 point on a share nine times in ten, but another choice of orbitals often changes a share by 10 to 60% of itself, and typically moves a centre by 0.1 eV, or by 0.3 for an early metal's d and 0.7 for a metal's p."}, "notes": ["Our DFT code projects the states on free atoms' orbitals, made orthogonal by Löwdin's method, and our own script averages over energy, so counts and shares are approximate.", "A shell's centre is the mean energy of the middle 80% of its filled states, over all its element's atoms, and its marks are the means around their 10% and 90% points. Its count includes its share of the bonds, so a formally empty shell has one too.", "In our tests against measurement (in arXiv:1505.05245 and arXiv:2007.11150), r²SCAN put the d states of Zn and Cd 1.6 to 3.2 eV too high.", "Energies are from the Fermi level, and states are counted down to −12 eV, or −17 for Cd 4d. A shell may have gaps between its marks, so its centre is a mean and needn't be a level. Weight in a distant band can pull a mark far out, and the centre too.", "Densities of states are of both spins, and are converged to about 5%, except beside narrow peaks and in dips. Those at the Fermi level are averaged over about 0.1 eV, so beside a steep edge they take in its tail.", "The empty d shell of Ca is projected on for the shares, and not for the counts.", "The d shell of Ca is wide enough to take in part of the neighbours' states, so its weight at the Fermi level can be too high."], "caution": "Some of these results are doubtful; see the notes after them.", "structure": {"cell": {"a": 7.958, "b": 8.117, "c": 5.533}, "sites": [["Ca", "4c", 0.0344, 0.25, 0.1008], ["Pd", "4c", 0.3788, 0.25, 0.882], ["Cd", "8d", 0.1724, 0.0555, 0.5944]], "relaxed_in": "r²SCAN", "starting_structure": "a calculated one from the Materials Project"}, "values": {"filled_shells": {"Pd 4d": {"electrons_per_atom": 9.7, "centre_eV": -2.99, "lower_mark_eV": -3.9, "upper_mark_eV": -2.3}, "Cd 4d": {"electrons_per_atom": 10.0, "centre_eV": -9.06, "lower_mark_eV": -9.4, "upper_mark_eV": -8.7}}, "states_at_the_fermi_level_per_eV_per_atom": 0.48, "mean_states_per_eV_per_atom_in_ranges_from_the_fermi_level": {"−1.5 to 0 eV": 0.38, "−0.3 to 0 eV": 0.48, "0 to 0.3 eV": 0.49, "0 to 1.5 eV": 0.4}, "shares_at_the_fermi_level_percent": {"Ca 3d": 26, "Pd 4d": 8, "Cd 4d": 1, "the rest": 65}, "states_at_the_fermi_level_per_eV_per_atom_of_its_element": {"Ca 3d": 0.5, "Pd 4d": 0.15, "Cd 4d": 0.007}}, "ground_state": {"method": "r²SCAN", "program": "our DFT code", "energy_above_hull_meV_per_atom": 0, "magnetic_order": "none"}, "notes_on_the_results": {"notes": ["Within 1.5 eV of the Fermi level the density of states, per eV and atom and averaged over about 0.1 eV, is highest (0.52) at +0.85 eV. Within 1.5 eV of the Fermi level it is lowest (0.26) at +0.60 eV.", "The rest of the states lies in shells that aren't named, such as most elements' outer s, or in no orbital, as between the atoms. At the Fermi level it is so large that the named shells are a poor description. Most metals' empty p shells aren't projected on, so their neighbours' counts and shares take in part of that weight."]}, "run_times": {"this_property": ["Our DFT code, r²SCAN single point with density of states, 2 runs (16 atoms, 175 k-points, 864-point k-mesh for the density of states): 65 to 72 s each on 16 vCPUs (AMD EPYC).", "Of these, the runs added for the analysis of the shells (methods run: r²SCAN) used 17 vCPU-minutes.", "Of these, the runs added for the analysis of the Fermi level (methods run: r²SCAN) used 19 vCPU-minutes.", "A calculation may also rest on runs that weren't added for it."]}}